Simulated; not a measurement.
{"formula": "NaScPo2", "space_group": "R-3m", "property": "Bader charges", "method": {"name": "r²SCAN+rVV10, with Bader's analysis of the density", "program": "our DFT code", "known_error": "In our tests on over 100 crystals, our DFT code's and VASP's mean charges of an element differed by 0.01 e in the median, and by about 0.3 e at most, in perchlorates, where our DFT code's match a calculation with all the electrons."}, "notes": ["A Bader charge is not an oxidation state: in a salt it's usually smaller, and in an alloy it also counts how the atoms share the space.", "Our own script averages the atoms' charges, and gives any maximum of the density on a bond between two like atoms of a non-metal or metalloid to those atoms.", "The values leave out spin–orbit coupling.", "The remaining notes are on the crystal's structure and ground state.", "Nearly all the compounds of Po from which the hull is built are copies of like elements' compounds, so a missing competing phase is likelier than usual.", "Without spin–orbit coupling, the gap in r²SCAN+rVV10 of a compound of Pb, Bi or Po can be far wider than the real one, as it is in PbTe and Bi₂Te₃.", "With spin–orbit coupling a gap in r²SCAN+rVV10 is usually too narrow, so it needn't be nearer the real one than the gap without."], "values": {"mean_charges_e": {"Na": 0.84, "Sc": 1.65, "Po": -1.25}, "mean_basin_volumes_Å3": {"Na": 10.3, "Sc": 12.6, "Po": 50.0}}, "structure": {"cell": {"a": 4.321, "c": 22.802}, "sites": [["Na", "3a", 0, 0, 0], ["Sc", "3b", 0, 0, 0.5], ["Po", "6c", 0, 0, 0.2416]], "relaxed_in": "r²SCAN+rVV10", "starting_structure": "a guess, made by putting other elements into another crystal's structure, with its cell estimated from like compounds, by learned potentials and a fit to DFT's volumes"}, "ground_state": {"method": "r²SCAN+rVV10", "program": "our DFT code", "energy_above_hull_meV_per_atom": 0, "magnetic_order": "none"}, "notes_on_the_results": {"notes": ["The remaining notes are on the crystal's structure and ground state.", "Spin–orbit coupling takes the ground state's density of states at the Fermi level from 0.00 to 0.10 per eV per atom."]}, "run_times": {"this_property": ["Our DFT code, r²SCAN+rVV10 single point with Bader charges (4 atoms, 392 k-points): 15 s on 4 vCPUs (Intel Xeon)."]}}